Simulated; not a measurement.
{"formula": "PbCu3V2O8Cl2", "space_group": "Ibam", "property": "Bader charges", "method": {"name": "r²SCAN+U (U = 3 eV on Cu and 1 eV on V), with Bader's analysis of the density", "program": "our DFT code", "known_error": "In our tests on over 100 crystals, our DFT code's and VASP's mean charges of an element differed by 0.01 e in the median, and by about 0.3 e at most, in perchlorates, where our DFT code's match a calculation with all the electrons."}, "notes": ["A Bader charge is not an oxidation state: in a salt it's usually smaller, and in an alloy it also counts how the atoms share the space.", "Our own script averages the atoms' charges, and gives any maximum of the density on a bond between two like atoms of a non-metal or metalloid to those atoms.", "The values leave out spin–orbit coupling.", "The remaining notes are on the crystal's structure and ground state.", "In our tests on ten oxides and oxychlorides of divalent Cu, the gap in r²SCAN with a U missed measured ones by 0.4 eV on average, and was from 1.0 too narrow to 0.4 too wide.", "r²SCAN+U can choose the wrong magnetic order, or give one to a crystal that really has none.", "Where Cu is beyond divalent, the gap and the moments can be false: r²SCAN with a U gave both to LaCuO₃, whose films are paramagnetic metals (Wang et al., arXiv:2504.07369, 2025)."], "caution": "The crystal's structure or ground state is in some doubt; see the notes after the results.", "values": {"mean_charges_e": {"Pb": 1.46, "Cu": 1.27, "V": 2.29, "O": -1.06, "Cl": -0.71}, "mean_basin_volumes_Å3": {"Pb": 21.6, "Cu": 10.1, "V": 7.4, "O": 13.9, "Cl": 27.1}}, "structure": {"cell": {"a": 8.964, "b": 11.103, "c": 9.344}, "sites": [["Pb", "4a", 0, 0, 0.25], ["Cu", "4d", 0.5, 0, 0], ["Cu", "8j", 0.2495, 0.3289, 0], ["V", "8g", 0, 0.2954, 0.25], ["O", "16k", 0.0975, 0.3889, 0.1344], ["O", "16k", 0.1139, 0.2019, 0.3427], ["Cl", "8j", 0.1884, 0.084, 0]], "relaxed_in": "r²SCAN+U (U = 3 eV on Cu and 1 eV on V)", "starting_structure": "a measured one from the Crystallography Open Database"}, "ground_state": {"method": "r²SCAN+U", "program": "our DFT code", "energy_above_hull_meV_per_atom": 0, "magnetic_order": "antiferromagnetic"}, "notes_on_the_results": {"notes": ["The remaining notes are on the crystal's structure and ground state.", "Learned potentials relaxed some other structures of this formula and put them higher, and DFT didn't calculate them, so one may still be lower."]}, "run_times": {"this_property": ["Our DFT code, r²SCAN+U single point with Bader charges (64 atoms, 48 k-points, spin-polarised): 4.9 min on 16 vCPUs (AMD EPYC)."]}}